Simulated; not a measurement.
{"formula": "RaSi7N10", "space_group": "Pc", "property": "electric field gradients and quadrupole couplings", "method": {"name": "r²SCAN", "program": "dft", "known_error": "In our tests on 74 crystals, 83 quadrupole couplings of various elements lay typically 10% from the measured ones, and within 25% four times in five, though small ones can be far off."}, "notes": ["The gradients are for atoms at rest. Vzz is the tensor's principal value of largest size. A coupling is the size of eQVzz/h, for the isotope's tabulated quadrupole moment Q (Stone, IAEA, INDC(NDS)-0833, 2021). A site's number counts its element's sites in the structure's order.", "We haven't compared a gradient at Ra with measurement, so the known error doesn't cover it.", "The values leave out spin–orbit coupling.", "The remaining notes are on the crystal's structure and ground state.", "Nearly all the compounds of Ra from which the hull is built are copies of like elements' compounds, so a missing competing phase is likelier than usual.", "The gap in r²SCAN is typically 20 to 30% too narrow, by our tests."], "caution": "Some of these results are doubtful; see the notes after them.", "values": {"sites": {"Ra": {"Vzz_1e21_V_per_m2": -12.6, "asymmetry": 0.07}, "Si1": {"Vzz_1e21_V_per_m2": -3.68, "asymmetry": 0.16}, "Si2": {"Vzz_1e21_V_per_m2": -1.77, "asymmetry": 0.81}, "Si3": {"Vzz_1e21_V_per_m2": -3.96, "asymmetry": 0.46}, "Si4": {"Vzz_1e21_V_per_m2": -1.06, "asymmetry": 0.76}, "Si5": {"Vzz_1e21_V_per_m2": -4.2, "asymmetry": 0.47}, "Si6": {"Vzz_1e21_V_per_m2": 1.23, "asymmetry": 0.93}, "Si7": {"Vzz_1e21_V_per_m2": -3.95, "asymmetry": 0.34}, "N1": {"Vzz_1e21_V_per_m2": -4.08, "asymmetry": 0.38, "Vzz_axis": "along b", "isotope": "14N", "quadrupole_coupling_size_MHz": 2.02, "highest_NQR_line_MHz": 1.7}, "N2": {"Vzz_1e21_V_per_m2": 2.84, "asymmetry": 0.47, "Vzz_axis": "towards a neighbouring Si", "isotope": "14N", "quadrupole_coupling_size_MHz": 1.4, "highest_NQR_line_MHz": 1.21}, "N3": {"Vzz_1e21_V_per_m2": -3.81, "asymmetry": 0.12, "Vzz_axis": "at 79° to its shortest bond (to Si)", "isotope": "14N", "quadrupole_coupling_size_MHz": 1.89, "highest_NQR_line_MHz": 1.47}, "N4": {"Vzz_1e21_V_per_m2": -2.96, "asymmetry": 0.09, "Vzz_axis": "at 80° to its shortest bond (to Si)", "isotope": "14N", "quadrupole_coupling_size_MHz": 1.46, "highest_NQR_line_MHz": 1.13}, "N5": {"Vzz_1e21_V_per_m2": -4.43, "asymmetry": 0.07, "Vzz_axis": "at 85° to its shortest bond (to Si)", "isotope": "14N", "quadrupole_coupling_size_MHz": 2.19, "highest_NQR_line_MHz": 1.68}, "N6": {"Vzz_1e21_V_per_m2": -3.96, "asymmetry": 0.36, "Vzz_axis": "at 85° to its shortest bond (to Si)", "isotope": "14N", "quadrupole_coupling_size_MHz": 1.96, "highest_NQR_line_MHz": 1.64}, "N7": {"Vzz_1e21_V_per_m2": -2.97, "asymmetry": 0.16, "Vzz_axis": "at 70° to its shortest bond (to Si)", "isotope": "14N", "quadrupole_coupling_size_MHz": 1.47, "highest_NQR_line_MHz": 1.16}, "N8": {"Vzz_1e21_V_per_m2": -4.08, "asymmetry": 0.08, "Vzz_axis": "at 85° to its shortest bond (to Si)", "isotope": "14N", "quadrupole_coupling_size_MHz": 2.02, "highest_NQR_line_MHz": 1.55}, "N9": {"Vzz_1e21_V_per_m2": 2.79, "asymmetry": 0.65, "Vzz_axis": "at 21° to its shortest bond (to Si)", "isotope": "14N", "quadrupole_coupling_size_MHz": 1.38, "highest_NQR_line_MHz": 1.26}, "N10": {"Vzz_1e21_V_per_m2": -4.04, "asymmetry": 0.28, "Vzz_axis": "at 84° to its shortest bond (to Si)", "isotope": "14N", "quadrupole_coupling_size_MHz": 2.0, "highest_NQR_line_MHz": 1.64}}}, "structure": {"cell": {"a": 6.89, "b": 6.731, "c": 9.644, "beta": 106.26}, "sites": [["Ra", "2a", -0.0017, 0.1062, 0.0021], ["Si", "2a", 0.1087, 0.3761, 0.368], ["Si", "2a", 0.2912, 0.3656, 0.6826], ["Si", "2a", 0.4183, 0.0275, 0.3468], ["Si", "2a", 0.474, 0.3716, 0.9877], ["Si", "2a", 0.599, 0.0279, 0.6584], ["Si", "2a", 0.6612, 0.3816, 0.2913], ["Si", "2a", 0.8482, 0.3935, 0.6024], ["N", "2a", 0.0697, 0.3894, 0.5438], ["N", "2a", 0.2156, 0.1613, 0.3448], ["N", "2a", 0.2544, 0.416, 0.8513], ["N", "2a", 0.3891, 0.1328, 0.6997], ["N", "2a", 0.4597, 0.4633, 0.1511], ["N", "2a", 0.5105, 0.1171, 0.0026], ["N", "2a", 0.6343, 0.1314, 0.3085], ["N", "2a", 0.6725, 0.4995, 0.9513], ["N", "2a", 0.7956, 0.1691, 0.657], ["N", "2a", 0.8791, 0.4234, 0.2388]], "relaxed_in": "r²SCAN", "starting_structure": "a guess, made by putting other elements into another crystal's structure, with its cell estimated from like compounds, by learned potentials and a fit to DFT's volumes"}, "ground_state": {"method": "r²SCAN", "program": "dft", "energy_above_hull_meV_per_atom": 0, "magnetic_order": "none"}, "notes_on_the_results": {"notes": ["By Löwdin's projections, N1's p orbital along the axis of Vzz holds 1.67 electrons, and the two across it 1.46 each on average; N5's p orbital along the axis of Vzz holds 1.70 electrons, and the two across it 1.47 each on average; N8's p orbital along the axis of Vzz holds 1.68 electrons, and the two across it 1.47 each on average. These counts move charge from anions to cations, so they compare only between sites with like neighbours, and to about 0.03 electron. In our tests such counts followed large changes of a gradient, but not always those of about 10%.", "Where the asymmetry is near 1, Vzz's sign and axis say little."]}, "run_times": {"this_property": ["r²SCAN single point with electric field gradients (36 atoms, 90 k-points): 41 s on 16 vCPUs (Intel Xeon).", "r²SCAN single point (36 atoms, 90 k-points): 27 s on 16 vCPUs (AMD EPYC).", "Together these used 18 vCPU-minutes."]}}